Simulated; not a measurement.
{"formula": "Y3Ir9Sn3Si2", "space_group": "P-62m", "property": "Mössbauer parameters", "of": {"nucleus": "193Ir"}, "method": {"name": "r²SCAN", "program": "dft", "known_error": "These runs use's own PAW data, which differ from the ground state's."}, "notes": ["Spin–orbit coupling is left out, which can move the gradients at and beside Ir and Sn. In our tests it moved some heavy elements' by next to nothing, and Bi's in Bi₂Se₃ by over half."], "structure": {"cell": {"a": 9.706, "c": 3.565}, "sites": [["Y", "3f", 0.4007, 0, 0], ["Ir", "3g", 0.164, 0, 0.5], ["Ir", "6k", 0.1855, 0.7033, 0.5], ["Sn", "3f", 0.7611, 0, 0], ["Si", "2c", "1/3", "2/3", 0]], "relaxed_in": "r²SCAN", "starting_structure": "a guess, made by putting other elements into another crystal's structure, and relaxing or resizing it with learned potentials"}, "values": {"sites": {"Ir1": {"isomer_shift_mm_per_s": -0.21, "quadrupole_splitting_mm_per_s": 3.05, "Vzz_1e21_V_per_m2": 18.9, "asymmetry": 0.55, "Vzz_axis": "along c"}, "Ir2": {"isomer_shift_mm_per_s": -0.36, "quadrupole_splitting_mm_per_s": 2.85, "Vzz_1e21_V_per_m2": 17.0, "asymmetry": 0.74, "Vzz_axis": "along c"}}, "mean_isomer_shift_mm_per_s": -0.31}, "ground_state": {"method": "r²SCAN", "program": "dft", "energy_above_hull_meV_per_atom": 26, "magnetic_order": "none"}, "notes_on_the_results": {"notes": ["The parameters are for atoms at rest. Velocities are for the γ ray of 73 keV. The splitting has the sign of eQVzz, for the ground level's tabulated quadrupole moment Q of +751 mb (Stone, IAEA, INDC(NDS)-0833, 2021). A site's number counts its element's sites in the structure's order.", "By Löwdin's projections in the DFT code, Ir1's d orbitals hold 8.18 electrons, and dxy + dx²−y² − (dxz + dyz)/2 − dz² is −0.14, with z along the axis of Vzz; Ir2's d orbitals hold 8.14 electrons, and dxy + dx²−y² − (dxz + dyz)/2 − dz² is −0.03, with z along the axis of Vzz. These counts move charge from anions to cations, so they compare only between sites with like neighbours, and to about 0.03 electron. A positive imbalance makes Vzz more positive, but uneven p orbitals, which aren't counted, often outweigh it.", "The isomer shift is against Ir metal, from the density at the nucleus by a straight line that is fitted to the measured shifts of 7 sites. So few sites make the known error itself unsure, and five of them are complex ions, which we calculated in salts of our own choice."]}, "run_times": {"this_property": ["r²SCAN single point with electric field gradients (17 atoms, 882 k-points): 3.1 min on 4 vCPUs (Intel Xeon).", "r²SCAN single point with electric field gradients on a coarser k-mesh as a check (17 atoms, 350 k-points): 64 s on 4 vCPUs (Intel Xeon).", "r²SCAN single point (17 atoms, 350 k-points): 2.5 min on 4 vCPUs (Intel Xeon).", "Together these used 27 vCPU-minutes."]}}